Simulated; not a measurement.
{"formula": "ThTa2O7", "space_group": "C2/m", "property": "electric field gradients and quadrupole couplings", "method": {"name": "r²SCAN", "program": "dft", "known_error": "In our tests on 74 crystals, 83 quadrupole couplings of various elements lay typically 10% from the measured ones, and within 25% four times in five, though small ones can be far off."}, "notes": ["The gradients are for atoms at rest. Vzz is the tensor's principal value of largest size. A coupling is the size of eQVzz/h, for the isotope's tabulated quadrupole moment Q (Stone, IAEA, INDC(NDS)-0833, 2021). A site's number counts its element's sites in the structure's order.", "Spin–orbit coupling is left out, which can move the gradients at and beside Th and Ta. In our tests it moved some heavy elements' by next to nothing, and Bi's in Bi₂Se₃ by over half.", "We haven't compared a gradient at Th with measurement, so the known error doesn't cover it.", "The remaining notes are on the crystal's structure and ground state.", "In a wide-gap oxide of Ti, V, Nb, Ta, Mo or W, the gap in r²SCAN is typically 0 to 15% below the measured edge of absorption, by our tests."], "caution": "Some of these results are doubtful; see the notes after them.", "values": {"sites": {"Th": {"Vzz_1e21_V_per_m2": 38.3, "asymmetry": 0.64, "isotope": "229Th", "quadrupole_coupling_size_MHz": 2880, "highest_NQR_line_MHz": 808}, "Ta1": {"Vzz_1e21_V_per_m2": -5.94, "asymmetry": 0.63, "isotope": "181Ta", "quadrupole_coupling_size_MHz": 455, "highest_NQR_line_MHz": 93.5}, "Ta2": {"Vzz_1e21_V_per_m2": 12.8, "asymmetry": 0.19, "isotope": "181Ta", "quadrupole_coupling_size_MHz": 979, "highest_NQR_line_MHz": 209}, "O1": {"Vzz_1e21_V_per_m2": 2.04, "asymmetry": 0.92, "Vzz_axis": "along b (towards a neighbouring Ta)", "isotope": "17O", "quadrupole_coupling_size_MHz": 1.26, "highest_NQR_line_MHz": 0.339}, "O2": {"Vzz_1e21_V_per_m2": 2.9, "asymmetry": 0.89, "Vzz_axis": "along b (towards a neighbouring Ta)", "isotope": "17O", "quadrupole_coupling_size_MHz": 1.8, "highest_NQR_line_MHz": 0.484}, "O3": {"Vzz_1e21_V_per_m2": -1.02, "asymmetry": 0.88, "Vzz_axis": "along b", "isotope": "17O", "quadrupole_coupling_size_MHz": 0.63, "highest_NQR_line_MHz": 0.17}, "O4": {"Vzz_1e21_V_per_m2": 2.88, "asymmetry": 0.4, "Vzz_axis": "towards a neighbouring Ta", "isotope": "17O", "quadrupole_coupling_size_MHz": 1.78, "highest_NQR_line_MHz": 0.518}, "O5": {"Vzz_1e21_V_per_m2": -1.55, "asymmetry": 0.43, "Vzz_axis": "along b", "isotope": "17O", "quadrupole_coupling_size_MHz": 0.958, "highest_NQR_line_MHz": 0.278}, "O6": {"Vzz_1e21_V_per_m2": -2.02, "asymmetry": 0.08, "Vzz_axis": "at 66° to its shortest bond (to Ta)", "isotope": "17O", "quadrupole_coupling_size_MHz": 1.25, "highest_NQR_line_MHz": 0.375}, "O7": {"Vzz_1e21_V_per_m2": 3.06, "asymmetry": 0.31, "Vzz_axis": "at 21° to its shortest bond (to Ta)", "isotope": "17O", "quadrupole_coupling_size_MHz": 1.89, "highest_NQR_line_MHz": 0.558}}}, "structure": {"cell": {"a": 15.49, "b": 3.887, "c": 8.354, "beta": 96.01}, "sites": [["Th", "4i", 0.1877, 0, 0.1671], ["Ta", "4i", 0.3918, 0, 0.5198], ["Ta", "4i", 0.4289, 0, 0.1334], ["O", "4i", 0.0855, 0, 0.8891], ["O", "4i", 0.1069, 0, 0.4347], ["O", "4i", 0.3032, 0, 0.6651], ["O", "4i", 0.3051, 0, 0.0027], ["O", "4i", 0.3326, 0, 0.3073], ["O", "4i", 0.4435, 0, 0.8916], ["O", "4i", 0.4875, 0, 0.3587]], "relaxed_in": "r²SCAN", "starting_structure": "a calculated one from the Materials Project"}, "ground_state": {"method": "r²SCAN", "program": "dft", "energy_above_hull_meV_per_atom": 0, "magnetic_order": "none"}, "notes_on_the_results": {"notes": ["By Löwdin's projections, O2's p orbital along the axis of Vzz holds 1.60 electrons, and the two across it 1.68 each on average; O4's p orbital along the axis of Vzz holds 1.61 electrons, and the two across it 1.65 each on average; O7's p orbital along the axis of Vzz holds 1.60 electrons, and the two across it 1.69 each on average. These counts move charge from anions to cations, so they compare only between sites with like neighbours, and to about 0.03 electron. In our tests an imbalance of under 0.2 electron followed the gradient poorly.", "Where the asymmetry is near 1, Vzz's sign and axis say little."]}, "run_times": {"this_property": ["r²SCAN single point with electric field gradients (20 atoms, 160 k-points): 7 s on 16 vCPUs (AMD EPYC).", "r²SCAN single point (20 atoms, 160 k-points): 12 s on 16 vCPUs (AMD EPYC).", "Together these used 5.1 vCPU-minutes."]}}